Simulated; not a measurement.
{"formula": "Ta2PtSe2S4", "space_group": "C2/m", "property": "one free layer's structure and bands, and the energy to peel it off the crystal", "method": {"name": "r²SCAN+rVV10", "program": "dft", "known_error": "In our tests its exfoliation energies lay within the wide scatter of measurements for three crystals and 35% under the one measurement for a fourth, and of gapless layers only graphene has been compared, whose work function it put 0.3 eV too low."}, "notes": ["The layer's values leave out spin–orbit coupling.", "The shortest contact between the crystal's layers is S–S.", "The layer was relaxed with about 14 Å of vacuum between its images, keeping its symmetry, and wasn't tested for distortions or unstable vibrations. Its cell is converged to about 0.3% by its stress, with any steps made between relaxations in fixed cells.", "The space group and the ground state are the bulk crystal's, as are the sizes of the errors in the later notes, though their warnings about the method hold for the layer too."], "caution": "Some of these results are doubtful; see the notes after them.", "values": {"exfoliation_energy_meV_per_Å2": 22.8, "exfoliation_energy_meV_per_atom": 77, "layer_band_gap_eV": 0.0, "layer_states_at_fermi_level_per_eV_per_atom": 0.13, "layer_band_overlap_eV": 0.66, "layer_work_function_eV": 5.35, "layer_magnetic_order": "none", "layer_thickness_between_outermost_nuclei_Å": 3.52, "layer_strain_when_freed_percent": {"least": -0.3, "greatest": 0.1}, "layer_spacing_in_the_crystal_Å": 6.0, "shortest_contact_between_layers_Å": 3.5}, "structure": {"free_layer": {"layer_group_in_its_standard_setting": "c2/m11", "cell": {"a": 3.31, "b": 9.363, "gamma": 100.18}, "columns": ["element", "x", "y", "height_Å"], "atoms": [["Pt", 0.0, 0.0, 0.0], ["Ta", 0.3488, 0.6975, -0.412], ["Ta", 0.6512, 0.3025, 0.412], ["Se", 0.1074, 0.2149, -1.451], ["Se", 0.8926, 0.7851, 1.451], ["S", 0.9173, 0.8345, -1.76], ["S", 0.7593, 0.5187, -1.261], ["S", 0.2407, 0.4813, 1.261], ["S", 0.0828, 0.1655, 1.76]], "relaxed_in": "r²SCAN+rVV10"}, "bulk_crystal": {"cell": {"a": 12.248, "b": 3.308, "c": 9.991, "beta": 115.13}, "sites": [["Pt", "2a", 0, 0, 0], ["Ta", "4i", 0.3188, 0, 0.706], ["Se", "4i", 0.0029, 0, 0.2475], ["S", "4i", 0.2092, 0, 0.1265], ["S", "4i", 0.3322, 0, 0.4531]], "relaxed_in": "r²SCAN+rVV10", "starting_structure": "a calculated one from the Open Quantum Materials Database"}}, "ground_state": {"method": "r²SCAN+rVV10", "program": "dft", "energy_above_hull_meV_per_atom": 22, "magnetic_order": "none"}, "notes_on_the_results": {"notes": ["The layer's bands overlap only slightly, and the method makes gaps too narrow, so the real layer may have one."]}, "run_times": {"this_property": ["r²SCAN+rVV10 single point, 14 runs (9 atoms): from 9 s (102 k-points, cell with vacuum) to 35 s (1,122 k-points) on 16 vCPUs (AMD EPYC), summing to 6.0 min.", "r²SCAN+rVV10 relaxation in a fixed cell, 4 runs (9 atoms, 102 k-points, cell with vacuum): from 15 s (4 steps) to 20 s (6 steps) on 16 vCPUs (AMD EPYC), summing to 68 s.", "r²SCAN+rVV10 single point with band energies, 3 runs (9 atoms, 102 k-points, cell with vacuum): from 13 s (bands at 30 k-points) to 16 s (bands at 28 k-points) on 16 vCPUs (AMD EPYC), summing to 44 s.", "Together these used 2.1 vCPU-hours."]}}